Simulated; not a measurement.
{"reaction": "Sn(allyl)Me3 → SnMe3 + allyl", "what": "Loss of allyl from (allyl)trimethyltin as a radical, in the gas", "ligands": {"allyl": "allyl", "Me": "methyl"}, "about": "Each species is calculated as one uncharged molecule in vacuum, in its lowest form found, whatever its form in a real solid, liquid or vapour. Molecules are chosen to fill series, and some have never been made.", "series": ["Loss of allyl from M(allyl)Me3 as a radical, in the gas", "Loss of X from SnMe3X as a radical, in the gas"], "method": {"program": "The DFT code, in Gaussian basis sets, with all electrons and scalar relativity (X2C).", "structures": "Shapes, conformers and spins were searched with the learned potential OrbMol-v2. The lowest few of each spin were then relaxed in PBE0-D3(BJ), which also gave the harmonic vibrations. That used x2c-TZVPPall on C and H, and the energies' basis on other atoms.", "energies": "Single points on those structures, each with a search for lower electronic states, in x2c-TZVPPall (quadruple zeta from K on) with added diffuse functions, and with no counterpoise correction. Open shells are unrestricted, and so is a singlet where that lowers it. Each species has the spin that is lowest in ωB97M-V, which is the main method. ωB97M(2) is a double hybrid.", "CCSD(T)": "On restricted Hartree–Fock orbitals, in x2c-TZVPPall, plus MP2's change on going to x2c-QZVPPall with added diffuse functions. Hf to Hg instead have cc-pwCVTZ-PP and cc-pwCVQZ-PP, with core potentials. The valence is correlated, with any shells just under it, and the rest is frozen. It isn't extrapolated to a complete basis. Where CCSD(T)'s reference wasn't Hartree–Fock's lowest determinant, both runs of MP2 kept that reference, by maximum overlap. ", "thermal_terms": "An ideal gas at 1 bar, of rigid rotors with PBE0-D3(BJ)'s unscaled harmonic vibrations. The entropy of modes under about 100 cm⁻¹ is damped by Grimme's formula. Only one conformer counts, so entropies and free energies of floppy molecules are rough. All the methods share these terms, and the spin–orbit shift.", "charges_and_bond_orders": "Intrinsic charges and spin populations come from the DFT code's own form of intrinsic atomic orbitals, and bond orders are Wiberg–Mayer indices in similar orbitals.", "spin_orbit_coupling": "Its shift is that of self-consistent two-component PBE0, in a triple-zeta basis with spin–orbit core potentials on heavy atoms. A light degenerate radical has its first-order lowering instead, and a free F, Cl or Br atom has its hydride's shift plus that lowering (an atom's from the DFT code's built-in PBE atom)."}, "check_against_measurements": "This reaction counts as unchecked, as the check had too few cases like it. On 36 measured main-group bond enthalpies (nearly all to H, halogens or alkyls, and none of them to Ga or In), ωB97M-V is off by a mean of 10 kJ/mol (3.1%), and passes the marks that were set beforehand.", "check_of_the_search": "Of 139 random reactions that were searched again, with 2.5 times the effort and other random starts, 0 of 263 species and 2 of 32 saddles came out over 4 kJ/mol lower. The largest fall in a barrier was 41 kJ/mol (13%). The reaction enthalpies moved by a mean of 0.1 kJ/mol (0.04%). That leaves out 1 whose repeat hadn't ended.", "doubts": ["Some of these results are doubtful; see the notes after them."], "products_less_reactants": {"enthalpy_at_298_K_kJ_per_mol": {"ωB97M-V": 228.4, "PBE0-D3(BJ)": 217.5, "r²SCAN-D4": 196.9, "ωB97M(2)": 235.8, "CCSD(T)": 233.2}, "agreement": "The 5 values agree on its sign. They span 39 kJ/mol, or 17% of ωB97M-V's.", "its_parts_kJ_per_mol": {"ωB97M-V electronic energy": 240.1, "spin–orbit shift": -0.2, "PBE0-D3(BJ) zero-point energy": -12.4, "heating to 298 K": 0.9}, "PBE0-D3(BJ)_entropy_at_298_K_J_per_mol_K": 161, "ωB97M-V_Gibbs_energy_at_1_bar_kJ_per_mol": {"298 K": 180, "500 K": 146, "700 K": 111}, "D3(BJ)_dispersion's_part_of_PBE0's_value_kJ_per_mol": 13.0}, "the_broken_bond_in_PBE0-D3(BJ)": {"ligand": "allyl", "binds": "by 1 of its 3 possible donor atoms", "distances_Å": {"Sn–C": [2.177, 3.016, 3.886]}, "sum_of_those_bonds'_orders": 0.84, "relaxed_force_constant_N_per_m": 188, "ligand's_intrinsic_charge_e": -0.32, "ligand's_Bader_charge_e": -0.42, "electronic_energy_to_part_the_unrelaxed_fragments_kJ_per_mol": 288, "their_relaxation_afterwards_kJ_per_mol": {"the rest": -2, "the ligand": -57}}, "ceilings_on_the_rate": {"method": "A rough ceiling, as no path was searched: the equilibrium constant, times the rate at which the two products would rejoin if every collision of hard spheres 5 Å across did so, and at most kT/h. A barrier to rejoining, a change of spin or the need to line up makes the real rate lower, perhaps by powers of ten. It's the forward rate alone, in the high-pressure limit, so a small molecule at a reactor's pressure can be far slower, and a surface far faster. The rates aren't checked against measurements, and an error of 10 kJ/mol changes one 8-fold at 300 °C. The methods share their entropies, whose error can be tenfold too, and isn't in the spread.", "200 °C": {"log10_of_the_rate_per_s": {"ωB97M-V": -6.8, "PBE0-D3(BJ)": -5.6, "r²SCAN-D4": -3.3, "ωB97M(2)": -7.6, "CCSD(T)": -7.3}, "spread_across_methods_in_powers_of_ten": 4.3, "in_ωB97M-V": {"set_by": "the products' parting", "ΔH_kJ_per_mol": 227, "log10_of_the_prefactor_of_exp(−ΔH/RT)_per_s": 18.3}}, "300 °C": {"log10_of_the_rate_per_s": {"ωB97M-V": -2.4, "PBE0-D3(BJ)": -1.4, "r²SCAN-D4": 0.5, "ωB97M(2)": -3.0, "CCSD(T)": -2.8}, "spread_across_methods_in_powers_of_ten": 3.6, "in_ωB97M-V": {"set_by": "the products' parting", "ΔH_kJ_per_mol": 226, "log10_of_the_prefactor_of_exp(−ΔH/RT)_per_s": 18.3}}, "400 °C": {"log10_of_the_rate_per_s": {"ωB97M-V": 0.7, "PBE0-D3(BJ)": 1.6, "r²SCAN-D4": 3.2, "ωB97M(2)": 0.2, "CCSD(T)": 0.4}, "spread_across_methods_in_powers_of_ten": 3.0, "in_ωB97M-V": {"set_by": "the products' parting", "ΔH_kJ_per_mol": 225, "log10_of_the_prefactor_of_exp(−ΔH/RT)_per_s": 18.2}}}, "species": [{"species": "Sn(allyl)Me3", "name": "(allyl)trimethyltin", "formula": "C6H14Sn", "spin": "singlet", "starts_relaxed": {"by the learned potential": 32, "by DFT, until clearly higher": 3}, "in_PBE0-D3(BJ)": {"bonds_to_the_centre": [{"ligand": "allyl", "count": 1, "binds": "by 1 of its 3 possible donor atoms", "distances_Å": {"Sn–C": [2.177, 3.016, 3.886]}, "sum_of_those_bonds'_orders": 0.84, "relaxed_force_constant_N_per_m": 188, "ligand's_intrinsic_charge_e": -0.32}, {"ligand": "Me", "count": 3, "distances_Å": {"Sn–C": 2.147}, "bond_order": 0.88, "relaxed_force_constant_N_per_m": 212, "ligand's_intrinsic_charge_e": -0.29}], "angles_degrees": {"C–Sn–C": [110, 111], "C–Sn–allyl": [107, 109, 110]}, "centre's_charge_e": {"intrinsic": 1.19, "Bader": 1.6}, "dipole_moment_D": 0.91, "highest_filled_level_eV": -6.47, "orbital_gap_eV": 6.1, "zero_point_energy_kJ_per_mol": 466.4, "entropy_at_298_K_J_per_mol_K": 470, "strongest_harmonic_infrared_bands_[cm⁻¹,km/mol]": [[535, 59], [778, 166], [914, 49], [1701, 50], [3061, 48]], "atoms_Å": "Sn 0.000 0.000 0.000; C -2.703 1.080 2.576; C -1.560 0.399 2.550; C -0.281 0.867 1.977; H -3.608 0.649 2.984; H -2.766 2.093 2.192; H -1.559 -0.614 2.950; H 0.574 0.568 2.587; H -0.261 1.952 1.858; C -0.228 -2.130 0.146; H 0.517 -2.548 0.823; H -0.105 -2.590 -0.835; H -1.221 -2.374 0.523; C -1.518 0.823 -1.271; H -2.481 0.770 -0.763; H -1.297 1.866 -1.499; H -1.580 0.266 -2.205; C 1.962 0.489 -0.729; H 2.088 1.571 -0.779; H 2.725 0.078 -0.068; H 2.106 0.075 -1.728"}}, {"species": "SnMe3", "name": "trimethyltin", "formula": "C3H9Sn", "spin": "doublet", "⟨S²⟩_in_ωB97M-V": 0.752, "starts_relaxed": {"by the learned potential": 16, "by DFT, until clearly higher": 1}, "in_PBE0-D3(BJ)": {"bonds_to_the_centre": [{"ligand": "Me", "count": 3, "distances_Å": {"Sn–C": 2.164}, "bond_order": 0.91, "relaxed_force_constant_N_per_m": 194, "ligand's_intrinsic_charge_e": -0.28}], "angles_degrees": {"C–Sn–C": [108]}, "centre's_charge_e": {"intrinsic": 0.84, "Bader": 1.14}, "centre's_intrinsic_spin_population": 0.81, "dipole_moment_D": 0.38, "highest_filled_level_eV": -5.3, "orbital_gap_eV": 2.93, "zero_point_energy_kJ_per_mol": 280.2, "entropy_at_298_K_J_per_mol_K": 373, "strongest_harmonic_infrared_bands_[cm⁻¹,km/mol]": [[513, 70], [776, 134], [3052, 39], [3145, 23], [3166, 16]], "atoms_Å": "Sn 0.000 0.000 0.000; C 1.465 -0.328 1.559; H 2.473 -0.183 1.174; H 1.284 0.391 2.361; H 1.377 -1.337 1.961; C -1.965 -0.223 0.880; H -2.063 0.494 1.698; H -2.096 -1.230 1.273; H -2.740 -0.026 0.140; C 0.196 2.050 -0.667; H -0.552 2.279 -1.426; H 0.046 2.709 0.191; H 1.188 2.225 -1.080"}}, {"species": "allyl", "name": "allyl radical", "formula": "C3H5", "smiles": "[CH2]C=C", "spin": "doublet", "⟨S²⟩_in_ωB97M-V": 0.783}], "notes_on_the_results": {"doubts": ["The DFT code warned of allyl in CCSD(T) (reference not lowest), so that method's value is less sure."]}, "run_times": ["search over shapes, conformers and spins, with the learned potential OrbMol-v2, 3 runs (8 to 21 atoms): 24 to 270 s each on 4 vCPUs (AMD EPYC).", "PBE0-D3(BJ) relaxations and vibrations, in the DFT code (21 atoms): 390 s on 8 vCPUs (AMD EPYC).", "single points in four functionals, with PBE0's charges and bond orders, in the DFT code (21 atoms): 134 s on 8 vCPUs (AMD EPYC).", "PBE0-D3(BJ) relaxations and vibrations, in the DFT code, 2 runs (8 to 13 atoms): 36 to 248 s each on 4 vCPUs (AMD EPYC).", "single points in four functionals, with PBE0's charges and bond orders, in the DFT code, 2 runs (8 to 13 atoms): 14 to 102 s each on 4 vCPUs (AMD EPYC).", "PBE0 single points without and with spin–orbit coupling, in the DFT code (21 atoms): 14 s on 8 vCPUs (AMD EPYC).", "CCSD(T) in a triple-zeta basis, and MP2 in a quadruple-zeta one, in the DFT code (21 atoms): 284 s on 32 vCPUs (Intel Xeon).", "PBE0 single points without and with spin–orbit coupling, in the DFT code, 2 runs (8 to 13 atoms): 6 to 35 s each on 4 vCPUs (AMD EPYC).", "CCSD(T) in a triple-zeta basis, and MP2 in a quadruple-zeta one, in the DFT code (13 atoms): 183 s on 16 vCPUs (AMD EPYC).", "CCSD(T) in a triple-zeta basis, and MP2 in a quadruple-zeta one, in the DFT code, 2 runs (8 atoms): 27 to 34 s each on 8 vCPUs (AMD EPYC).", "PBE0-D3(BJ) single points of the two unrelaxed fragments, in the DFT code (13 atoms): 11 s on 4 vCPUs (AMD EPYC)."]}